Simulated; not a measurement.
{"formula": "EuTiO3", "space_group": "Pm-3m", "property": "the electronic and static permittivities, Born charges and optical vibrations at Γ", "method": {"name": "the dielectric response, starting from the crystal as relaxed in HSEsol", "program": "our DFT code", "run_in": "HSEsol", "as_run": ["Our DFT code calculated the response to a field and the vibrations at Γ by perturbation theory in HSEsol, for the relaxed crystal, in its magnetic order. The force constants come from a coarser k-mesh than usual, on which soft polar vibrations come out too soft."], "by_quantity": ["birefringence: HSEsol, of the electrons alone, at long wavelengths; in size", "refractive index: HSEsol, of the electrons alone, at long wavelengths"], "in_general": "Perturbation theory gives the electronic permittivity and, except in most magnets, the Born charges. Where it can't take the ground state's functional, another stands in. Harmonic vibrations give the ions' part. Against measurements, r²SCAN's electronic permittivity was typically 5% off (HSE06's 2%), at worst 31% high or 66% low, and the top frequency 3%. Across 120 crystals, r²SCAN's static permittivity was typically 4% off below 20, and 21% above. Our DFT code gives the electrons' response and force constants. A repeat uses VASP. Our own scripts take slopes where runs give only forces or Berry phases, impose symmetry and sum rules, find the modes, and apply Gonze and Lee's formulas."}, "caution": "Some of these results are doubtful; see the notes after them.", "values": {"electronic_permittivity": 7.49, "static_permittivity": null, "refractive_index": 2.737, "birefringence": 0, "lowest_optical_vibration_at_Γ_in_cm⁻¹": 72, "highest_vibration_at_Γ_without_the_longitudinal_shift_in_cm⁻¹": 558, "highest_vibration_at_Γ_with_the_longitudinal_shift_in_cm⁻¹": 708}, "structure": {"cell": {"a": 3.862}, "sites": [["Eu", "1a", 0, 0, 0], ["Ti", "1b", 0.5, 0.5, 0.5], ["O", "3c", 0, 0.5, 0.5]], "relaxed_in": "HSEsol", "starting_structure": "a measured one from the Crystallography Open Database"}, "notes_on_the_results": {"notes": ["Our DFT code calculated the response to a field and the vibrations at Γ by perturbation theory in HSEsol, for the relaxed crystal, in its magnetic order. The force constants come from a coarser k-mesh than usual, on which soft polar vibrations come out too soft.", "Electronic permittivity ε∞, with the ions held: 7.49. Well below the gap and above the vibrations, the mean gives a refractive index of 2.737.", "Born charges in e, as means over directions: Eu +2.48, Ti +7.06, O −3.18 (principal values −5.26, −2.14 and −2.14).", "The static permittivity is too unsure to count as a result. It rests on a soft polar vibration, at about 72 cm⁻¹, which may need a finer k-mesh than this calculation has. As calculated, the static permittivity would be 281. The polar vibrations' mean frequency, weighted by what each adds and taken over inverse squares, is only roughly 77 cm⁻¹.", "Optical vibrations at Γ, without the longitudinal shift, in cm⁻¹: 72* (×3), 177* (×3), 244 (×3), 558* (×3). Those marked * are infrared-active. The lowest one's kinetic energy is 74% O and 26% Eu, and the highest one's 100% O. With the field that a long polar wave brings, the highest frequency in any direction is 708 cm⁻¹, and that vibration's kinetic energy is 81% O and 18% Ti."], "on_the_method": {"caveats": ["The static permittivity is too unsure to count as a result. It rests on a soft polar vibration, at about 72 cm⁻¹, which may need a finer k-mesh than this calculation has."]}}, "run_times": {"this_calculation": ["Our DFT code, HSEsol DFPT Γ-point phonons with their ground state (10 atoms, 4×4×4 k-mesh, spin-polarised): 8.6 min on 16 vCPUs (AMD EPYC).", "Our DFT code, HSEsol single point (10 atoms, 4×4×4 k-mesh, spin-polarised): 50 s on 16 vCPUs (AMD EPYC).", "Our DFT code, HSEsol DFPT permittivity and Born charges with their ground state (10 atoms, 4×4×4 k-mesh, 4×4×4 k-mesh for the field's response in a reduced basis, 3×3×3 k-mesh for the exact exchange in that response, spin-polarised): 5.7 min on 16 vCPUs (AMD EPYC).", "Together these used 4.0 vCPU-hours."]}}